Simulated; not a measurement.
{"material": "amorphous Ge₁₂Te₇₀Se₁₈", "family": "selector and phase-change alloys", "design": {"base": "Te", "second": "Ge", "second_percent": 12, "third": "Se", "third_percent": 18, "fourth": null, "fourth_percent": 0}, "nominal_atomic_percent": {"Ge": 12.0, "Se": 18.0, "Te": 70.0}, "method": "One cell of this glass, which learned potentials quenched from the melt and DFT then relaxed. One cell's values scatter about the glass's. The melts were cooled under a load, which was chosen to bring six trial glasses near their measured densities. So fast a quench leaves more disorder than a real glass has, and the composition may really crystallise or unmix. VASP then calculated the cells in r²SCAN+rVV10 at one k-point, without spin. A cell counts as relaxed if no force is over 0.15 eV/Å. A learned potential proposes how the ions follow a strain or a field, and directions in which it slides are pinned. That can leave one cell's modulus a fifth too high. The moduli are Voigt's averages, an upper bound. Neighbours are counted within 0.4 Å of the sum of their covalent radii but not across four-membered rings, and their means are over the atoms. The mean bond length averages each kind of bond's median. The formation energy is from the elements' crystals and molecules, whose runs had their own cutoff and k-meshes, with no correction. The electrons' responses are plain r²SCAN's. The spectrum is of independent electrons on a finer mesh, with the empty bands raised by HSE06's shift. Tauc's line is fitted where α is 100,000 to 400,000 per cm. The index is at 1550 nm, from that spectrum alone. The index leaves out the defects' absorption, below the Tauc gap or under 0.25 eV in r²SCAN. A nearly gapless cell's index can be a fifth from the others'.", "check_against_measurements": {"summary": "Against measurements on chalcogenide films and glasses, this method's mean error, and its root-mean-square error in a change, were: density 3% low and 4% (32 cases, and 1 with no value); Young's modulus 14% low and 20% (32 cases); index 7% high and 11% (18 cases); dielectric constant κ 4% high and 24% (8 cases, and 2 with no value); Tauc gap 22% low and 29% (27 cases). Over amorphous materials of all sorts, they were 1% high and 2% for 50 bond lengths, and 1% high and 13% for 53 coordination numbers. Between like materials the Tauc gap did no better than predicting no change. There were too few cases to judge dielectric constant κ. No formation energy or thermal conductivity was compared.", "properties": {"density": {"bar": "met", "least_change_taken_as_resolved": "10%"}, "Young's modulus": {"bar": "missed, with an error in a change of 20%, against a bar of 13% and 44% for predicting no change", "least_change_taken_as_resolved": "22%"}, "refractive index": {"bar": "missed, with an error in a change of 11%, against a bar of 3.5% and 22% for predicting no change", "least_change_taken_as_resolved": "13%"}, "mean bond length": {"bar": "missed, with an error in a change of 2.7% among films, against a bar of 2% and 22% for predicting no change", "least_change_taken_as_resolved": "4%"}, "mean coordination number": {"bar": "missed, with an error in a change of 13% (15% among films), against a bar of 10% and 69% for predicting no change", "least_change_taken_as_resolved": "17%"}}, "failed": {"Tauc gap, between like materials": "an error in a change of 29%, against a bar of 9% and 24% for predicting no change"}}, "atoms_in_the_cell": {"Ge": 12, "Se": 18, "Te": 70}, "density_g_per_cm3": 5.46, "youngs_modulus_gpa": 20.224, "mean_coordination": 2.38, "mean_bond_length_angstrom": 2.695, "formation_energy_ev_per_atom": 0.056, "bulk_modulus_gpa": 15.612, "shear_modulus_gpa": 7.875, "failures": [], "structure_from_the_learned_potential": {"cubic_cell_side_angstrom": 14.974, "positions_angstrom": {"Ge": [[13.631, 12.55, 9.122], [0.648, 3.296, 3.39], [8.21, 13.545, 9.866], [4.623, 7.608, 0.069], [8.185, 8.494, 14.771], [7.192, 5.794, 5.149], [5.669, 13.656, 7.091], [4.812, 8.932, 11.475], [7.219, 5.381, 1.432], [4.233, 8.43, 5.457], [11.177, 14.615, 11.369], [0.616, 7.146, 3.643]], "Se": [[1.247, 5.309, 2.264], [9.819, 9.126, 1.438], [5.907, 8.285, 9.466], [5.917, 0.029, 3.367], [4.123, 0.162, 8.184], [6.145, 9.285, 0.795], [5.869, 10.902, 12.229], [8.232, 6.67, 3.187], [4.805, 6.905, 12.771], [0.193, 1.704, 1.711], [6.629, 12.195, 8.674], [7.184, 3.503, 5.362], [8.226, 6.156, 14.422], [8.571, 6.514, 6.99], [4.485, 12.145, 5.635], [4.854, 6.158, 5.409], [4.839, 5.652, 1.432], [12.117, 12.031, 7.212]], "Te": [[12.483, 12.344, 1.563], [2.321, 14.839, 5.257], [5.037, 13.624, 0.166], [0.622, 2.196, 7.755], [7.268, 0.217, 5.688], [13.499, 8.385, 2.503], [11.368, 3.952, 12.91], [9.788, 1.238, 3.52], [1.029, 13.438, 14.428], [9.432, 1.975, 12.13], [11.581, 4.716, 1.401], [5.294, 2.305, 2.496], [8.97, 9.467, 12.426], [9.1, 12.695, 13.672], [14.406, 9.278, 9.524], [11.476, 5.981, 10.96], [7.336, 14.458, 12.194], [9.533, 11.99, 4.995], [12.931, 0.31, 9.354], [12.145, 8.274, 5.853], [2.138, 8.401, 0.442], [9.518, 9.248, 5.532], [11.64, 5.113, 4.03], [11.834, 11.8, 11.169], [11.775, 4.481, 8.593], [5.212, 5.587, 9.793], [3.713, 12.106, 13.204], [0.157, 12.827, 11.754], [2.578, 4.073, 7.884], [13.81, 12.362, 5.337], [9.312, 4.0, 7.2], [11.05, 0.479, 5.899], [0.976, 4.189, 13.715], [7.811, 12.183, 2.831], [14.82, 4.094, 11.174], [3.27, 11.705, 9.206], [7.498, 4.053, 10.928], [0.996, 7.617, 12.849], [0.635, 9.426, 6.627], [6.141, 10.191, 5.256], [3.957, 12.018, 2.136], [9.68, 11.411, 9.491], [1.106, 12.454, 7.302], [13.113, 6.866, 0.296], [13.739, 3.539, 5.263], [11.851, 8.567, 8.6], [11.176, 1.391, 14.914], [1.278, 5.865, 9.661], [2.907, 2.556, 4.512], [3.097, 8.73, 7.825], [14.936, 11.239, 0.804], [0.109, 6.617, 6.123], [1.719, 13.401, 2.953], [6.263, 2.015, 9.386], [2.528, 9.007, 3.481], [0.67, 0.278, 10.335], [2.523, 1.95, 14.155], [3.781, 14.075, 10.659], [12.924, 14.951, 13.328], [12.65, 1.143, 2.382], [7.772, 2.868, 1.102], [8.808, 0.686, 8.482], [9.292, 14.066, 1.337], [5.003, 2.781, 13.236], [13.74, 0.288, 5.309], [2.279, 9.766, 11.196], [8.851, 7.185, 10.839], [13.685, 9.253, 12.329], [3.832, 3.042, 10.687], [11.183, 10.613, 14.798]]}}, "structure_relaxed_by_dft": {"cubic_cell_side_angstrom": 15.058, "positions_angstrom": {"Ge": [[13.636, 12.479, 9.139], [0.586, 3.425, 3.23], [8.396, 13.734, 9.881], [4.652, 7.731, 15.005], [8.234, 8.498, 14.779], [7.181, 5.774, 5.168], [5.649, 13.78, 7.158], [4.885, 8.968, 11.527], [7.148, 5.446, 1.368], [4.331, 8.545, 5.45], [11.2, 14.488, 11.408], [0.716, 7.229, 3.632]], "Se": [[1.444, 5.426, 2.238], [9.917, 9.099, 1.328], [5.94, 8.227, 9.466], [5.834, 0.076, 3.358], [3.92, 15.054, 8.243], [6.229, 9.34, 0.732], [6.025, 10.912, 12.326], [8.201, 6.617, 3.164], [4.901, 6.934, 12.781], [0.144, 1.802, 1.56], [6.691, 12.404, 8.785], [7.093, 3.501, 5.536], [8.264, 6.16, 14.47], [8.628, 6.653, 6.863], [4.462, 12.182, 5.778], [4.854, 6.24, 5.432], [4.782, 5.792, 1.343], [12.107, 12.166, 7.187]], "Te": [[12.395, 12.405, 1.559], [2.276, 0.035, 5.254], [5.182, 13.722, 0.173], [0.678, 2.185, 8.066], [7.211, 0.216, 5.677], [13.581, 8.311, 2.476], [11.536, 3.897, 13.111], [9.815, 1.207, 3.447], [0.972, 13.317, 14.503], [9.329, 1.766, 12.319], [11.391, 4.671, 1.447], [5.201, 2.388, 2.558], [8.969, 9.417, 12.396], [9.135, 12.696, 13.67], [14.625, 9.236, 9.598], [11.666, 6.053, 11.236], [7.41, 14.642, 12.253], [9.607, 12.053, 4.913], [13.101, 0.106, 9.422], [12.346, 8.301, 5.915], [2.212, 8.663, 0.322], [9.79, 9.286, 5.384], [11.419, 5.083, 4.094], [11.817, 11.749, 11.122], [11.638, 4.611, 8.753], [5.567, 5.676, 9.548], [3.857, 12.127, 13.338], [0.174, 12.703, 11.818], [2.696, 3.945, 8.408], [13.881, 12.721, 5.421], [9.115, 4.163, 7.605], [11.088, 0.586, 5.827], [1.127, 4.259, 13.859], [7.863, 12.235, 2.786], [14.821, 4.32, 11.331], [3.352, 11.673, 9.302], [7.502, 3.92, 11.101], [0.899, 7.453, 13.124], [0.654, 9.507, 6.634], [6.234, 10.338, 5.341], [3.988, 12.241, 2.174], [9.657, 11.48, 9.393], [1.003, 12.562, 7.241], [13.177, 6.619, 0.391], [13.791, 3.781, 5.091], [12.054, 8.634, 8.687], [11.288, 1.326, 14.899], [1.4, 5.964, 9.858], [2.75, 2.714, 4.571], [3.106, 8.813, 7.802], [14.868, 11.207, 0.841], [0.276, 6.623, 6.125], [1.749, 13.674, 2.883], [6.15, 1.961, 9.55], [2.599, 9.147, 3.538], [0.709, 0.147, 10.521], [2.822, 2.161, 14.381], [3.782, 14.05, 10.815], [12.954, 14.732, 13.418], [12.777, 1.138, 2.301], [7.563, 2.903, 0.933], [8.785, 0.797, 8.41], [9.389, 14.132, 1.334], [5.365, 3.144, 13.317], [13.813, 0.642, 5.319], [2.418, 9.952, 11.286], [9.076, 7.131, 10.851], [13.887, 9.175, 12.449], [3.702, 2.697, 11.03], [11.205, 10.682, 14.814]]}}, "run_times": ["melt and quench on a learned NEP in LAMMPS, and an anneal on PET-MAD-S 1.6, 6 runs (100 atoms): 943 to 971 s each on 4 vCPUs (AMD EPYC).", "r²SCAN+rVV10 relaxation in VASP, 6 runs (100 atoms): 765 to 2,453 s each on 16 vCPUs (AMD EPYC, Intel Xeon).", "r²SCAN response to a field in VASP, with no result, 3 runs: 107 to 200 s each on 16 vCPUs (AMD EPYC).", "r²SCAN+rVV10 elastic constants in VASP, 6 runs (100 atoms): 907 to 1,817 s each on 16 vCPUs (AMD EPYC, Intel Xeon).", "HSE06 levels in VASP, 4 runs (100 atoms): 194 to 358 s each on 16 vCPUs (AMD EPYC, Intel Xeon).", "r²SCAN optical spectrum in VASP, 4 runs (100 atoms): 576 to 800 s each on 16 vCPUs (AMD EPYC, Intel Xeon).", "r²SCAN response to a field in VASP (100 atoms): 4,169 s on 16 vCPUs (AMD EPYC).", "r²SCAN+rVV10 force constants in VASP (100 atoms): 688 s on 16 vCPUs (AMD EPYC)."]}